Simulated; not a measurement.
{"formula": "ZrRhBi", "space_group": "F-43m", "property": "lattice thermal conductivity", "of": {"temperature_K": 300}, "method": {"name": "the phonons' Boltzmann equation with three-phonon, four-phonon and isotope scattering, and wave-like tunnelling between branches, on forces from r²SCAN", "program": "The DFT code, phono3py 4.13 and FourPhonon 1.3, with our own scripts for the force constants", "known_error": "In our test of r²SCAN near 300 K on 44 crystals that are bonded in three dimensions, it lay typically 13% above single crystals' measured values and 50% above polycrystals', and one in ten was off by a factor of 2."}, "notes": ["The conductivity is a mean over directions, for the perfect lattice as it is at 0 K, whether or not that survives to this temperature.", "The force constants were fitted to the forces in 78 randomly displaced supercells, with Born charges found by perturbation theory with r²SCAN.", "The strongest bonds set the cubic forces' share, which says little of a loosely held atom.", "The carriers' medians are weighted by the heat that each mode carries, and that of the free path needn't be the product of the other two. These medians follow whichever modes still carry the heat, so more scattering can raise them.", "Branches are counted from the lowest at each wavevector.", "The phonons' mesh has 4,913 wavevectors, and a listed mode's share of the heat is that of all its equivalent wavevectors together. The modes nearest Γ also stand for the longer waves that the mesh misses, so their shares, and those of the lowest frequencies, depend on the mesh.", "The grains' walls are taken to scatter every phonon.", "The crystal is taken as perfectly ordered, and any mixing of its elements on one kind of site, as in a solid solution, would usually lower the conductivity, and greatly if their masses differ widely.", "Wavevectors q are in the reciprocal axes of the conventional cell.", "The vibrations are calculated without spin–orbit coupling, which can shift them with such heavy atoms."], "caution": "The crystal's structure or ground state is in some doubt; see the notes after the results.", "values": {"conductivity_W_per_m_K": 13, "isotopically_pure_conductivity_W_per_m_K": 13, "conductivity_in_100_nm_grains_W_per_m_K": 6.5, "frequency_below_which_heat_is_carried_in_100_nm_grains_cm-1": {"50%": 69, "90%": 148}, "percent_of_heat_by_the_lowest_three_branches_in_100_nm_grains": 88, "lattice_thermal_diffusivity_mm2_per_s": 7.1, "isochoric_heat_capacity_MJ_per_m3_K": 1.81, "heat_carriers": {"median_free_path_nm": 88, "median_speed_km_per_s": 2.3, "median_lifetime_ps": 34, "percent_of_heat_capacity_that_carries_half_the_heat": 1.9}, "frequency_below_which_heat_is_carried_cm-1": {"50%": 54, "90%": 97}, "percent_of_heat_by_frequency_cm-1": {"0 to 20": 7, "20 to 40": 22, "40 to 60": 28, "60 to 80": 24, "80 to 100": 10, "100 to 120": 3, "120 to 140": 0, "140 to 160": 3, "over 160": 3}, "percent_of_heat_by_branch": {"1": 26, "2": 31, "3": 36, "4": 2, "5": 1, "6": 2, "7 to 9": 2}, "modes_that_carry_the_most_heat": [{"branch": 3, "at": "q = (1/17, 1/17, 1/17)", "equivalent_wavevectors": 8, "frequency_cm-1": 24, "speed_km_per_s": 4.5, "lifetime_ps": 220, "percent_of_heat": 6.3}, {"branch": 3, "at": "q = (3/17, 1/17, 1/17)", "equivalent_wavevectors": 24, "frequency_cm-1": 45, "speed_km_per_s": 4.3, "lifetime_ps": 84, "percent_of_heat": 4.9}, {"branch": 3, "at": "q = (2/17, 2/17, 0)", "equivalent_wavevectors": 12, "frequency_cm-1": 39, "speed_km_per_s": 4.3, "lifetime_ps": 81, "percent_of_heat": 2.6}, {"branch": 1, "at": "q = (1/17, 1/17, 1/17)", "equivalent_wavevectors": 8, "frequency_cm-1": 13, "speed_km_per_s": 2.4, "lifetime_ps": 250, "percent_of_heat": 2.0}, {"branch": 2, "at": "q = (1/17, 1/17, 1/17)", "equivalent_wavevectors": 8, "frequency_cm-1": 13, "speed_km_per_s": 2.4, "lifetime_ps": 250, "percent_of_heat": 2.0}, {"branch": 3, "at": "q = (2/17, 0, 0)", "equivalent_wavevectors": 6, "frequency_cm-1": 28, "speed_km_per_s": 4.5, "lifetime_ps": 93, "percent_of_heat": 1.9}, {"branch": 3, "at": "q = (2/17, 2/17, 2/17)", "equivalent_wavevectors": 8, "frequency_cm-1": 47, "speed_km_per_s": 4.2, "lifetime_ps": 99, "percent_of_heat": 1.8}, {"branch": 3, "at": "q = (3/17, 3/17, 1/17)", "equivalent_wavevectors": 24, "frequency_cm-1": 58, "speed_km_per_s": 4.0, "lifetime_ps": 40, "percent_of_heat": 1.8}], "heat_capacity_weighted_anharmonic_linewidth_percent_of_frequency": 0.54, "cubic_forces_at_classical_thermal_displacements_percent_of_harmonic": 14, "four_phonon_percent_of_heat_carrying_phonons_scattering": 4, "tunnelling_percent_of_conductivity": 0}, "structure": {"cell": {"a": 6.406}, "sites": [["Zr", "4a", 0, 0, 0], ["Rh", "4c", 0.25, 0.25, 0.25], ["Bi", "4b", 0.5, 0.5, 0.5]], "relaxed_in": "r²SCAN", "starting_structure": "a calculated one, made by putting other elements into a structure from the Materials Project or the Crystallography Open Database and relaxing it with the learned potential PET-OMat"}, "ground_state": {"method": "r²SCAN", "program": "dft", "energy_above_hull_meV_per_atom": 0, "magnetic_order": "none"}, "notes_on_the_results": {"notes": ["The conductivity would be 4% higher without four-phonon scattering, and 3% lower in the relaxation-time approximation.", "Our own correction for the longest sound waves, which phono3py's mesh samples poorly, gives 8% of the conductivity.", "By the fitted force constants, the lowest optical mode at Γ is 159 cm⁻¹, with 47% of its kinetic energy on Bi, 34% on Zr and 19% on Rh; and the lowest mode of the waves that double the cell, at X, is 79 cm⁻¹, moving the atoms mostly across the wavevector, with 73% of its kinetic energy on Bi and 18% on Rh. A mode can be low because its atoms are heavy, so these shares needn't show which atom is held most loosely.", "A separate calculation of its harmonic spectrum, by frozen waves, found no imaginary mode at its own wavevectors.", "The remaining notes are on the crystal's structure and ground state.", "Spin–orbit coupling narrows the gap in r²SCAN little, if at all. In our tests on such compounds of Pb, Bi or Po, that gap was typically 20 to 30% narrower than HSE06's, which may itself be too wide."]}, "run_times": {"this_property": ["Drawing of randomly displaced supercells: 1 s on 4 vCPUs (AMD EPYC).", "r²SCAN single point, 71 runs: from 11 s (24 atoms, 12 k-points) to 3.4 min (30 atoms, 30 k-points) on 4 vCPUs, summing to 34 min.", "r²SCAN single point, 11 runs: from 8 s (27 atoms, 18 k-points) to 24 s (30 atoms, 30 k-points) on 16 vCPUs (AMD EPYC), summing to 3.1 min.", "r²SCAN DFPT permittivity and Born charges with their ground state (3 atoms, 7×7×7 k-mesh, further k-points of its own for the field's response): 20 s on 4 vCPUs (Intel Xeon Platinum 8488C).", "phono3py and FourPhonon, phonon Boltzmann transport with three-phonon scattering and randomly sampled four-phonon processes, after a fit of force constants to given forces (3 atoms, 4,913 three-phonon q-points): 1.7 min on 16 vCPUs (AMD EPYC).", "Together these used 3.6 vCPU-hours."]}}